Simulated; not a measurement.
{"formula": "Y2CoPdAl4", "space_group": "Amm2", "property": "Bader charges", "method": {"name": "r²SCAN, with Bader's analysis of the density", "program": "our DFT code", "known_error": "In our tests on over 100 crystals, our DFT code's and VASP's mean charges of an element differed by 0.01 e in the median, and by about 0.3 e at most, in perchlorates, where our DFT code's match a calculation with all the electrons."}, "notes": ["A Bader charge is not an oxidation state: in a salt it's usually smaller, and in an alloy it also counts how the atoms share the space.", "Our own script averages the atoms' charges, and gives any maximum of the density on a bond between two like atoms of a non-metal or metalloid to those atoms.", "Electrons between the atoms, as in an electride, count as an atom's unless the density has a maximum there.", "The remaining notes are on the crystal's structure and ground state.", "r²SCAN puts the magnetic metals Cr, Fe and Co too low in energy beside many of their compounds, so one that has been made can seem unstable, most of all where that element is among its competing phases."], "values": {"mean_charges_e": {"Y": 1.62, "Co": -3.31, "Pd": -3.27, "Al": 0.84}, "mean_basin_volumes_Å3": {"Y": 16.2, "Co": 28.1, "Pd": 31.4, "Al": 14.0}}, "structure": {"cell": {"a": 7.005, "b": 4.105, "c": 10.279}, "sites": [["Y", "2a", 0, 0, 0], ["Y", "2b", 0.5, 0, 0.1206], ["Co", "2a", 0, 0, 0.2715], ["Pd", "2b", 0.5, 0, 0.8425], ["Al", "4c", 0.1856, 0, 0.7174], ["Al", "4c", 0.2938, 0, 0.398]], "relaxed_in": "r²SCAN", "starting_structure": "a calculated one from the Open Quantum Materials Database"}, "ground_state": {"method": "r²SCAN", "program": "our DFT code", "energy_above_hull_meV_per_atom": 46, "magnetic_order": "none"}, "run_times": {"this_property": ["Our DFT code, r²SCAN single point with Bader charges (8 atoms, 600 k-points): 44 s on 4 vCPUs (AMD EPYC)."]}}